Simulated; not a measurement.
{"formula": "LiInS2", "space_group": "Pna2_1", "property": "second-order optical susceptibility", "method": {"name": "r²SCAN perturbation theory to third order, for the electrons at low frequency with the ions held", "program": "The DFT code, with our own scripts for the figures over directions", "known_error": "In our tests on 17 crystals with gaps over 1.5 eV in r²SCAN, a main entry was typically 15% from the one measured with infrared light and at worst 3 times it, in NaNO₂, and small entries were far rougher."}, "notes": ["The response has local fields but no excitons, and keeps r²SCAN's own gap, which is about 2.8 eV on its k-mesh, though a mesh can miss the band edges.", "d is half of χ⁽²⁾, in Voigt's notation with x, y and z along a, b and c. Symmetry, and Kleinman's at low frequency, gives the entries that aren't listed, and all change sign in the inverted crystal.", "A powder's d is Kurtz and Perry's root mean square over orientations, which ignores phase matching. The largest d is a size, without its sign.", "Miller's ratio is the powder's d over the cube of the mean linear susceptibility.", "The remaining notes are on the crystal's structure and ground state.", "The gap in r²SCAN is typically 20 to 30% too narrow, by our tests."], "structure": {"cell": {"a": 6.934, "b": 8.095, "c": 6.527}, "sites": [["Li", "4a", 0.0852, 0.1242, 0], ["In", "4a", 0.0812, 0.6256, 0.0019], ["S", "4a", 0.081, 0.6279, 0.3818], ["S", "4a", 0.083, 0.1231, 0.3751]], "relaxed_in": "r²SCAN", "starting_structure": "a measured one from the Crystallography Open Database"}, "values": {"powder_d_pm_per_V": 5.44, "largest_d_with_pump_and_harmonic_polarised_alike_pm_per_V": 10.8, "light_polarised_for_that_d": "along c", "d_pm_per_V": {"d33": 10.8, "d31": -4.91, "d32": -4.43}, "refractive_indices_for_light_polarised": {"along a": 2.149, "along b": 2.114, "along c": 2.156}, "miller_ratio_pm_per_V": 0.119}, "measured": ["Measured: refractive index 2.0703 (single crystal, at 10000 nm, greatest principal value, as-grown).", "Measured: refractive index 2.0229 (at 10600 nm, least principal value).", "Measured: refractive index 2.0595 (at 10600 nm, greatest principal value, 293 K).", "Measured: refractive index 2.4126 (single crystal, at 425 nm, middle principal value, as-grown).", "Measured: refractive index 2.2011 (single crystal, at 600 nm, least principal value, as-grown)."], "ground_state": {"method": "r²SCAN", "program": "dft", "energy_above_hull_meV_per_atom": 0, "magnetic_order": "none"}, "run_times": {"this_property": ["r²SCAN DFPT Raman tensors and χ⁽²⁾ with their ground state (16 atoms, 48 k-points, 150-point k-mesh for the density and further k-points of its own for the field's response): 3.5 min on 16 vCPUs (AMD EPYC)."]}}